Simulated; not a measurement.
{"formula": "Al2Se3", "space_group": "P2_1/c", "property": "band gap", "method": {"name": "HSE06, without phonons or spin–orbit coupling, but for the values that name the coupling", "program": "dft", "known_error": "In our tests on 150 semiconductors to which it gave 1 to 4 eV, HSE06 missed the measured gap by 0.3 eV on average, and was up to about 1 eV too narrow in ionic ones."}, "caution": "The crystal's structure or ground state is in some doubt; see the notes after the results.", "values": {"band_gap_eV": 3.47, "gap_type": "direct", "valence_top_at": "Γ", "conduction_bottom_at": "Γ", "least_direct_gap_eV": 3.47, "band_gap_with_spin_orbit_eV": 3.46}, "measured": ["Measured on Al2Se3 (α): band gap 3.1 eV.", "Measured on Al2Se3 (wurtzite, P63mc): band gap 3.1 eV (298 K).", "Measured on Al2Se3 (defect wurtzite, P63mc): band gap 3.1 eV (300 K)."], "structure": {"cell": {"a": 6.651, "b": 11.991, "c": 13.11, "beta": 90.26}, "sites": [["Al", "4e", 0.0688, 0.0707, 0.3181], ["Al", "4e", 0.0831, 0.747, 0.812], ["Al", "4e", 0.4197, 0.0916, 0.6958], ["Al", "4e", 0.4298, 0.0927, 0.1725], ["Se", "4e", 0.0749, 0.0813, 0.1306], ["Se", "4e", 0.0811, 0.7387, 0.1355], ["Se", "4e", 0.0919, 0.0918, 0.6093], ["Se", "4e", 0.4131, 0.7414, 0.8951], ["Se", "4e", 0.4165, 0.075, 0.8724], ["Se", "4e", 0.4234, 0.0809, 0.3602]], "relaxed_in": "r²SCAN+rVV10", "starting_structure": "a guess, made by putting other elements into another crystal's structure, and relaxing or resizing it with learned potentials"}, "ground_state": {"method": "r²SCAN+rVV10", "program": "dft", "energy_above_hull_meV_per_atom": 18, "band_gap_eV": 3.04, "magnetic_order": "none"}, "notes_on_the_results": {"notes": ["The gap with spin–orbit coupling is HSE06's, less the 0.01 eV that the coupling takes from the gap in r²SCAN on this structure.", "The remaining notes are on the crystal's structure and ground state.", "The crystal lies 18 meV per atom above another structure of this formula, one built by analogy with a form of GaCrSe₃, in space group Pnma.", "Another structure of this formula, a measured one (COD 2310488) in space group Cc, lies 12 meV per atom below the crystal."]}, "run_times": {"this_property": ["HSE06 single point with band energies (40 atoms, 6 k-points, bands at 7 k-points): 1.7 min on 32 vCPUs (Intel Xeon).", "r²SCAN single point (40 atoms, 8 k-points): 40 s on 4 vCPUs (Intel Xeon).", "r²SCAN single point (40 atoms, 54 k-points): 40 s on 16 vCPUs (Intel Xeon).", "r²SCAN single point with band energies, 2 runs (40 atoms, 8 k-points): 42 s (bands at 20 k-points) and 43 s (bands at 46 k-points) on 16 vCPUs (Intel Xeon).", "r²SCAN+SOC single point with band energies (40 atoms, 8 k-points, with a search for the band edges over many further k-points): 87 s on 16 vCPUs (Intel Xeon).", "Together these used 1.9 vCPU-hours.", "Of these, the runs added for a study of the band edges with spin–orbit coupling (methods run: r²SCAN, r²SCAN+SOC) used 59 vCPU-minutes.", "A calculation may also rest on runs that weren't added for it."]}}